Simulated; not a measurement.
{"formula": "HfTiAs2", "space_group": "R3m", "property": "Bader charges", "method": {"name": "r²SCAN, with Bader's analysis of the density", "program": "our DFT code", "known_error": "In our tests on over 100 crystals, our DFT code's and VASP's mean charges of an element differed by 0.01 e in the median, and by about 0.3 e at most, in perchlorates, where our DFT code's match a calculation with all the electrons."}, "notes": ["Sites are numbered by element in the order of the structure's list, and are given only where an element's atoms differ by 0.05 e or more.", "A Bader charge is not an oxidation state: in a salt it's usually smaller, and in an alloy it also counts how the atoms share the space.", "Our own script averages the atoms' charges, and gives any maximum of the density on a bond between two like atoms of a non-metal or metalloid to those atoms.", "Electrons between the atoms, as in an electride, count as an atom's unless the density has a maximum there.", "The values leave out spin–orbit coupling."], "structure": {"cell": {"a": 3.686, "c": 19.017}, "sites": [["Hf", "3a", 0, 0, 0], ["Ti", "3a", 0, 0, 0.176], ["As", "3a", 0, 0, 0.4232], ["As", "3a", 0, 0, 0.5843]], "relaxed_in": "r²SCAN", "starting_structure": "a calculated one from the Alexandria database"}, "values": {"mean_charges_e": {"Hf": 1.72, "Ti": 1.39, "As": -1.56}, "charges_of_unlike_sites_e": {"As1": -1.46, "As2": -1.66}, "mean_basin_volumes_Å3": {"Hf": 13.8, "Ti": 11.3, "As": 24.7}}, "ground_state": {"method": "r²SCAN", "program": "our DFT code", "energy_above_hull_meV_per_atom": 66, "magnetic_order": "none"}, "notes_on_the_results": {"notes": ["The remaining notes are on the crystal's structure and ground state.", "The crystal lies 66 meV per atom above another structure of this formula, one from OQMD in space group P6_3mc."]}, "run_times": {"this_property": ["Our DFT code, r²SCAN single point with Bader charges (4 atoms, 2,916 k-points): 41 s on 4 vCPUs (Intel Xeon)."]}}